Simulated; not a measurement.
{"formula": "Sn3GeO8", "space_group": "Immm", "property": "point defect", "of": {"defect": "F on O's site", "site": ["O", "8m", 0.2675, 0, 0.1874]}, "method": {"name": "r²SCAN supercell at one k-point, searched from several starting structures in PBEsol, corrected for its size, and set against HSE06's band edges, with the energies of the states that are stable or nearly so from a larger supercell of 252 atoms", "program": "VASP 6.6.1, with our DFT code for the band edges and the permittivity, and pydefect 0.10.1 for the correction", "known_error": "Twenty donors' levels were 0.15 eV from measured ones on average, but the seven deeper than 0.1 eV were 0.4 off and the worst 1.4; formation energies were 0.5 eV off for Schottky and Frenkel pairs, nearly all in halides, and a like calculation of neutral oxygen vacancies was 0.8 eV off; those tests had no larger supercell."}, "notes": ["Only the nearest neighbours are listed, so longer bonds may be left out. An element's sites are numbered in the order in which the structure lists them. HSE06 often makes so wide a gap too narrow, by a few tenths of an eV or, in the widest, by over 2 eV, so levels may lie further from one edge or both than is given, and one just inside the true gap may be missed. The edges' error also passes into the formation energies of charged states, and of those with a shallow or localised carrier.", "The remaining notes are on the crystal's structure and ground state.", "The gap of an oxide of Zn, Cd, In or tetravalent Sn in r²SCAN is often half the real one."], "caution": "Some of these results are doubtful; see the notes after them.", "values": {"host_band_gap_eV": 2.88, "stable_charges": [1, 0], "transition_levels": [{"charges": "+1/0", "above_valence_band_eV": 2.85, "below_conduction_band_eV": 0.02, "kind": "shallow donor"}], "formation_energy_with_fermi_level_at_valence_band_top_eV": {"+1": -2.46, "0": 0.39}, "formation_energy_with_fermi_level_in_mid_gap_eV": -1.03, "growth_for_these_energies": {"favours_the_defect": "most", "chemical_potentials_from_elements_at_0_K_eV": {"F": -3.42, "O": -2.62}, "in_equilibrium_with": ["the phases into which the crystal would decompose, in its place", "solid GeO₂ from the Materials Project", "solid SnF₂ from the Materials Project"]}}, "structure": {"cell": {"a": 6.239, "b": 6.609, "c": 6.627}, "sites": [["Sn", "2a", 0, 0, 0], ["Sn", "4f", 0.2494, 0.5, 0], ["Ge", "2b", 0, 0.5, 0.5], ["O", "4g", 0, 0.3028, 0], ["O", "4h", 0, 0.2028, 0.5], ["O", "8m", 0.2675, 0, 0.1874]], "relaxed_in": "r²SCAN", "starting_structure": "an ordered model of a disordered alloy, made by putting other elements into a structure from the Materials Project or the Crystallography Open Database and relaxing it with the learned potential PET-OMat"}, "ground_state": {"method": "r²SCAN", "program": "our DFT code", "energy_above_hull_meV_per_atom": 35, "magnetic_order": "none"}, "notes_on_the_results": {"notes": ["Charges from +1 to −1 were calculated, in a supercell of 96 atoms whose images lie 11.2 Å apart. There, at one mean-value k-point, away from Γ, VASP relaxed 25 defect structures with PBEsol, and then, with r²SCAN, the best at each charge that the defect held. A relaxation stops, often at its first step in the second functional, once it is predicted to gain under 4 meV more in the first or 8 meV in the second, and that gain is counted. One that runs out of steps may have up to 50 meV left. The size correction (after Kumagai and Oba) uses a static permittivity of 10.2 to 13.8 by axis. Each of three sites of O had its own search through the charges. The numbers here are for the site O3, on which the defect costs least in r²SCAN, to within 0.05 eV, at a charge of +1.", "Aligned by the mean electrostatic potential, HSE06's valence-band top lies 0.90 eV below r²SCAN's, and its conduction-band bottom 0.19 eV above r²SCAN's, whose gap is 1.78 eV with the supercell's settings. These values leave out spin–orbit coupling, which hardly changes the ground state's gap. Unless it is said below, a deep level stays put while those edges move, so its depth changes by that edge's shift.", "With r²SCAN, VASP also relaxed the states that are stable or nearly so in a larger supercell, of 252 atoms whose images lie 14.6 Å apart, and corrected them likewise. That changed their energies by −0.03 eV at +1. The results include those changes, while the structures and any other state's energy are the first cell's. Counting from the valence-band top, the first cell alone gave (+1/0) shallow, about 0.02 eV from the conduction-band bottom by a hydrogen-like model.", "The level (+1/0) is shallow: no deeper state of its electron was found by a search that began in PBEsol, and a hydrogen-like model with a calculated band mass of 0.23 free-electron masses binds it by roughly 0.02 eV.", "At a charge of +1, it has 1 Ge at 2.10 Å, 2 Sn at 2.18 to 2.21 Å and 1 O at 2.47 Å, where O had 1 Ge at 1.91 Å, 2 Sn at 2.08 Å and 1 O at 2.48 Å.", "These energies put the crystal 35 meV per atom above its competing phases of other formulas, so it is taken as level with them, which narrows the chemical potentials' range or fixes them.", "At a charge of −1 the extra electrons spread widely from each of the search's usual starting structures that settled in PBEsol, whose conduction band lies too low. So four distorted starting structures were relaxed again at a k-point where that band lies 0.89 eV higher. None gave a settled structure with those electrons localised in the gap. A DX centre isn't ruled out.", "The levels on the other sites are only for information, and are from r²SCAN's energies in the first supercell, counted from HSE06's valence-band top. On O2 it costs 0.12 eV more in mid-gap, and has (+1/0) shallow, about 0.02 eV from the conduction-band bottom by a hydrogen-like model. On O1 it costs 0.24 eV more in mid-gap, and has (+1/0) shallow, about 0.02 eV from the conduction-band bottom by a hydrogen-like model.", "F₂ and O₂ are taken as no richer than at 1000 K and 1 bar, and all else is at 0 K. With the Fermi level less than 2.46 eV above the valence-band top its energy is below zero, so it would form until it had pushed the Fermi level back."]}, "run_times": {"this_property": ["Our DFT code, r²SCAN single point (12 atoms, 4×4×4 k-mesh): 4 s on 4 vCPUs (AMD EPYC).", "Our DFT code, HSE06 single point (12 atoms, 4×4×4 k-mesh): 16 s on 16 vCPUs (AMD EPYC).", "Our DFT code, r²SCAN single point with band energies (12 atoms, 5×5×5 k-mesh, bands at 4 k-points): 7 s on 4 vCPUs (AMD EPYC).", "Our DFT code, r²SCAN DFPT Γ-point phonons, permittivity and Born charges with their ground state (12 atoms, 108 k-points, further k-points of its own for the field's response): 29 s on 16 vCPUs (AMD EPYC).", "pydefect, finite-size charge corrections, 29 runs: 2 to 3 s each on 4 vCPUs, summing to 62 s.", "Its runs, timed or not, include those on the perfect crystal, and any on an element, but not those behind its hull of competing phases."]}}